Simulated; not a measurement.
{"material": "amorphous B₀.₆Nb₀.₄O₁.₉ on InGaSb₂", "family": "amorphous insulators on silicon, germanium and other cubic channels", "design": {"channel": "InGaSb2", "host": "B", "guest": "Nb", "share": 0.4, "nitrogen": 0}, "what": "one cell of amorphous B₀.₆Nb₀.₄O₁.₉", "formula": "Nb16B24O76", "method": "Quenched from the melt with the learned potential PET-MAD, which also gave the vibrations, and relaxed with its cell in r²SCAN (our DFT code). The gap with vibrations is from one snapshot, so its difference from the gap at rest is noisy. A gap is at Γ. It passes over one filled level for every 20 anions, and up to as many empty ones that are spread over fewer than ten atoms. The optical permittivity is from r²SCAN in VASP.", "check_against_measurements": {"summary": "This method failed its check, against internal photoemission from one group on 12 channels and photoemission from seven groups on silicon. Between channels, a change in the insulator's conduction edge over the channel's valence edge was 0.68 eV off (root mean square), where 0.5 was allowed and predicting no change gives 0.70. A change of insulator was 0.69 eV off for electrons, against 0.64, and 0.87 for holes, against 0.92. Without silica, both were about twice as far off as predicting no change. Against internal photoemission, the conduction edges of insulators other than silica lay 0.5 eV too low on silicon, on average, and 0.5 eV too high on germanium. Barriers for holes were 0.7 eV too high on average, and Al₂O₃'s and HfO₂'s on silicon 0.9 to 2.3 eV too high. Nine of the alloy channels weren't compared, SiGe among them. The channel's gap, which the barrier for electrons subtracts, is unchecked, as are the density, the permittivity and the bonds.", "properties": {}}, "caveats": ["By our own rule, a cell is partly crystallised if its cations' strongest Bragg peak is over half a perfect crystal's. Glassy ones have 0.15 to 0.4 of it, and some lie between.", "The hybrid's gaps of these glasses can miss those of real films by about 2 eV either way. Silica's is 9.9 eV against a measured 8.9 (Afanas'ev and Stesmans, 2000)."], "quench_ps": 14.4, "partly_crystallised": false, "density_g_cm3": 2.616, "optical_permittivity_zz": 2.959, "gap_ev": {"r2scan": 3.664, "hse06": 4.74, "dielectric_dependent_pbe0": 6.335, "dielectric_dependent_pbe0_with_vibrations": 5.979}, "cations": {"B": {"anions_around": 3.042, "median_bond_angstrom": 1.371}, "Nb": {"anions_around": 5.5, "median_bond_angstrom": 1.932}}, "largest_force_left_ev_angstrom": 0.07, "structure_from_learned_potential": {"lattice_angstrom": [[12.406, 0.0, 0.0], [0.0, 12.406, 0.0], [0.0, 0.0, 12.406]], "sites_fractional": [["O", 0.2801, 0.1851, 0.964], ["O", 0.9887, 0.2777, 0.6301], ["O", 0.0446, 0.6768, 0.9966], ["O", 0.0213, 0.9651, 0.5936], ["B", 0.0859, 0.8428, 0.7902], ["B", 0.2182, 0.0936, 0.2256], ["B", 0.3628, 0.4386, 0.9427], ["B", 0.8097, 0.774, 0.2064], ["O", 0.6493, 0.2117, 0.0468], ["O", 0.7632, 0.8399, 0.1332], ["O", 0.2848, 0.3087, 0.4166], ["Nb", 0.8502, 0.247, 0.6875], ["O", 0.2604, 0.4294, 0.9833], ["O", 0.1391, 0.3327, 0.5319], ["B", 0.0883, 0.4278, 0.8013], ["Nb", 0.7593, 0.5173, 0.5032], ["B", 0.5707, 0.9724, 0.6405], ["O", 0.1282, 0.0826, 0.1664], ["O", 0.5231, 0.5282, 0.1652], ["B", 0.3677, 0.9872, 0.1464], ["O", 0.9127, 0.0776, 0.2382], ["B", 0.0835, 0.0279, 0.8688], ["O", 0.8406, 0.8919, 0.7098], ["B", 0.0393, 0.8071, 0.4289], ["O", 0.0526, 0.7416, 0.8127], ["O", 0.076, 0.3313, 0.8579], ["B", 0.2808, 0.2052, 0.3793], ["O", 0.7685, 0.7753, 0.3079], ["O", 0.4793, 0.7164, 0.1735], ["O", 0.6948, 0.4353, 0.381], ["O", 0.3288, 0.1244, 0.4375], ["O", 0.7612, 0.3187, 0.1748], ["O", 0.1345, 0.0823, 0.7855], ["B", 0.8746, 0.1051, 0.337], ["O", 0.1047, 0.5218, 0.8556], ["O", 0.0624, 0.9213, 0.8647], ["O", 0.7094, 0.7151, 0.8071], ["O", 0.896, 0.7093, 0.1824], ["O", 0.1565, 0.6307, 0.1569], ["B", 0.7441, 0.8005, 0.0329], ["Nb", 0.7844, 0.7502, 0.4533], ["Nb", 0.4769, 0.0812, 0.4528], ["O", 0.4586, 0.208, 0.7319], ["Nb", 0.0456, 0.7474, 0.1737], ["O", 0.9037, 0.6472, 0.872], ["O", 0.8298, 0.5095, 0.0262], ["O", 0.5397, 0.3425, 0.1275], ["O", 0.2281, 0.1861, 0.2855], ["Nb", 0.3987, 0.345, 0.7097], ["O", 0.5049, 0.9617, 0.5528], ["Nb", 0.9879, 0.1046, 0.1054], ["B", 0.7367, 0.2777, 0.0778], ["Nb", 0.1738, 0.2118, 0.8587], ["O", 0.738, 0.2791, 0.5896], ["O", 0.4324, 0.8997, 0.1568], ["O", 0.2987, 0.0176, 0.2261], ["O", 0.6149, 0.0716, 0.661], ["O", 0.8935, 0.1647, 0.8179], ["Nb", 0.7248, 0.8694, 0.7947], ["B", 0.4481, 0.6103, 0.1732], ["O", 0.2558, 0.2605, 0.7518], ["Nb", 0.8156, 0.3576, 0.334], ["O", 0.8723, 0.0323, 0.4183], ["B", 0.0737, 0.3469, 0.6188], ["O", 0.3168, 0.3873, 0.5871], ["O", 0.5971, 0.8895, 0.7091], ["O", 0.9799, 0.2486, 0.1066], ["O", 0.066, 0.0924, 0.9568], ["Nb", 0.8734, 0.97, 0.5592], ["O", 0.0475, 0.8755, 0.119], ["O", 0.6737, 0.643, 0.4692], ["O", 0.8403, 0.2095, 0.3575], ["Nb", 0.6017, 0.2255, 0.6573], ["B", 0.3721, 0.1469, 0.0118], ["O", 0.5336, 0.0601, 0.3285], ["O", 0.807, 0.2962, 0.9952], ["B", 0.759, 0.4589, 0.7457], ["O", 0.9099, 0.4374, 0.2417], ["O", 0.7459, 0.875, 0.5257], ["O", 0.2703, 0.6423, 0.0088], ["O", 0.3427, 0.5826, 0.1771], ["B", 0.5003, 0.4427, 0.1013], ["B", 0.5458, 0.2534, 0.0634], ["Nb", 0.9087, 0.4018, 0.0923], ["B", 0.2704, 0.6598, 0.1312], ["B", 0.4007, 0.7951, 0.1644], ["B", 0.2471, 0.3449, 0.513], ["O", 0.7036, 0.6955, 0.0243], ["O", 0.8433, 0.0976, 0.6236], ["O", 0.8681, 0.6249, 0.4997], ["O", 0.5442, 0.2033, 0.5107], ["B", 0.0952, 0.8823, 0.5974], ["O", 0.8769, 0.4175, 0.4584], ["O", 0.0922, 0.4282, 0.6915], ["Nb", 0.1569, 0.547, 0.0001], ["O", 0.4518, 0.4562, 0.0029], ["O", 0.1186, 0.827, 0.5042], ["O", 0.3774, 0.4315, 0.8323], ["O", 0.7716, 0.8567, 0.9456], ["O", 0.4608, 0.212, 0.0109], ["B", 0.0031, 0.6918, 0.8964], ["O", 0.5375, 0.3752, 0.6598], ["O", 0.7075, 0.0226, 0.8563], ["O", 0.7012, 0.2314, 0.7839], ["O", 0.9333, 0.8228, 0.4617], ["Nb", 0.7761, 0.1419, 0.9064], ["O", 0.0454, 0.4532, 0.067], ["O", 0.8559, 0.0794, 0.0201], ["Nb", 0.7656, 0.6123, 0.913], ["O", 0.0624, 0.7748, 0.3267], ["O", 0.3764, 0.047, 0.0538], ["O", 0.7072, 0.4934, 0.8376], ["O", 0.2939, 0.7693, 0.1565], ["O", 0.845, 0.3922, 0.7496], ["O", 0.1392, 0.8569, 0.6942], ["O", 0.7256, 0.5005, 0.6487]]}, "structure_after_r2scan": {"lattice_angstrom": [[13.247, 0.563, -0.195], [0.563, 11.744, 0.17], [-0.195, 0.17, 12.116]], "sites_fractional": [["O", 0.3104, 0.1725, 0.0161], ["O", 0.9899, 0.2825, 0.6096], ["O", 0.0565, 0.6971, 0.9857], ["O", 0.9892, 0.9435, 0.5832], ["B", 0.0956, 0.8419, 0.7719], ["B", 0.2113, 0.138, 0.2417], ["B", 0.3785, 0.435, 0.9802], ["B", 0.8019, 0.7758, 0.1643], ["O", 0.6584, 0.2096, 0.0719], ["O", 0.7262, 0.8422, 0.1069], ["O", 0.2562, 0.3637, 0.4371], ["Nb", 0.8492, 0.2551, 0.6227], ["O", 0.2778, 0.4261, 0.0038], ["O", 0.1587, 0.3155, 0.5835], ["B", 0.1014, 0.4244, 0.8169], ["Nb", 0.7404, 0.4833, 0.5014], ["B", 0.5671, 0.9775, 0.6204], ["O", 0.1259, 0.1145, 0.1857], ["O", 0.4834, 0.4963, 0.2461], ["B", 0.3688, 0.9927, 0.2065], ["O", 0.9187, 0.0775, 0.2089], ["B", 0.137, 0.0186, 0.8731], ["O", 0.8033, 0.9134, 0.6747], ["B", 0.0091, 0.7903, 0.4143], ["O", 0.0419, 0.7502, 0.7904], ["O", 0.1137, 0.3229, 0.8793], ["B", 0.2637, 0.2597, 0.3889], ["O", 0.7883, 0.737, 0.2688], ["O", 0.441, 0.6944, 0.2693], ["O", 0.7051, 0.4356, 0.3456], ["O", 0.3251, 0.1738, 0.4427], ["O", 0.7885, 0.3258, 0.1427], ["O", 0.2015, 0.0712, 0.8053], ["B", 0.8604, 0.0789, 0.3019], ["O", 0.1253, 0.5237, 0.8649], ["O", 0.1019, 0.916, 0.856], ["O", 0.7588, 0.7407, 0.8053], ["O", 0.8928, 0.7466, 0.1155], ["O", 0.1495, 0.6535, 0.1654], ["B", 0.6859, 0.8005, 0.0125], ["Nb", 0.7753, 0.7192, 0.4217], ["Nb", 0.463, 0.1131, 0.4357], ["O", 0.4868, 0.2105, 0.7403], ["Nb", 0.0337, 0.7647, 0.1478], ["O", 0.9296, 0.6331, 0.8682], ["O", 0.8584, 0.4979, 0.0197], ["O", 0.5463, 0.3189, 0.1834], ["O", 0.2109, 0.241, 0.2936], ["Nb", 0.4147, 0.3549, 0.7363], ["O", 0.5032, 0.9819, 0.5306], ["Nb", 0.0126, 0.0833, 0.0938], ["B", 0.7424, 0.2691, 0.0619], ["Nb", 0.2206, 0.2028, 0.8925], ["O", 0.7009, 0.3215, 0.5548], ["O", 0.4055, 0.8938, 0.2613], ["O", 0.2925, 0.0595, 0.2518], ["O", 0.6221, 0.0658, 0.6511], ["O", 0.9131, 0.1773, 0.7618], ["Nb", 0.6985, 0.8886, 0.7826], ["B", 0.4129, 0.5892, 0.2417], ["O", 0.3026, 0.2597, 0.7969], ["Nb", 0.8114, 0.3337, 0.3132], ["O", 0.8662, 0.9918, 0.3752], ["B", 0.07, 0.3404, 0.6355], ["O", 0.3163, 0.3973, 0.6206], ["O", 0.5841, 0.8795, 0.6873], ["O", 0.9839, 0.2513, 0.0671], ["O", 0.1147, 0.0817, 0.9648], ["Nb", 0.8518, 0.9489, 0.5343], ["O", 0.0513, 0.9104, 0.1108], ["O", 0.6687, 0.6297, 0.4371], ["O", 0.7969, 0.176, 0.32], ["Nb", 0.6052, 0.2386, 0.6452], ["B", 0.403, 0.1296, 0.0617], ["O", 0.5051, 0.1029, 0.3032], ["O", 0.7845, 0.2674, 0.9595], ["B", 0.7449, 0.488, 0.7101], ["O", 0.9269, 0.4062, 0.2591], ["O", 0.7365, 0.8582, 0.483], ["O", 0.2643, 0.6527, 0.0277], ["O", 0.3171, 0.5764, 0.2057], ["B", 0.4897, 0.4202, 0.1644], ["B", 0.5627, 0.2366, 0.1063], ["Nb", 0.9469, 0.3986, 0.1068], ["B", 0.2603, 0.6719, 0.1513], ["B", 0.3768, 0.7891, 0.2382], ["B", 0.2441, 0.3613, 0.5497], ["O", 0.7052, 0.6819, 0.0025], ["O", 0.8316, 0.1147, 0.5569], ["O", 0.8482, 0.5778, 0.4858], ["O", 0.5365, 0.2209, 0.5043], ["B", 0.0739, 0.8682, 0.5771], ["O", 0.8549, 0.3469, 0.463], ["O", 0.066, 0.4265, 0.7115], ["Nb", 0.1702, 0.5477, 0.0138], ["O", 0.4504, 0.4461, 0.059], ["O", 0.0913, 0.8143, 0.4792], ["O", 0.4066, 0.4335, 0.871], ["O", 0.6394, 0.8638, 0.9285], ["O", 0.4838, 0.1911, 0.0542], ["B", 0.0109, 0.6954, 0.8817], ["O", 0.5332, 0.3926, 0.6694], ["O", 0.7443, 0.0226, 0.8536], ["O", 0.73, 0.2286, 0.7369], ["O", 0.9171, 0.7858, 0.4627], ["Nb", 0.823, 0.143, 0.8684], ["O", 0.0681, 0.467, 0.0915], ["O", 0.9148, 0.0659, 0.9757], ["Nb", 0.7976, 0.6082, 0.9069], ["O", 0.0195, 0.7738, 0.303], ["O", 0.4116, 0.0235, 0.1109], ["O", 0.7369, 0.5025, 0.8217], ["O", 0.287, 0.7807, 0.1815], ["O", 0.8256, 0.4247, 0.6673], ["O", 0.1357, 0.8526, 0.6693], ["O", 0.6773, 0.5408, 0.6351]]}, "run_times": ["r²SCAN and HSE06 on the channel's crystal in our DFT code (8 atoms): 296 s on 16 vCPUs (Intel Xeon).", "melt, quench and vibrations of the glass with PET-MAD, 6 runs (116 atoms): 2,376 to 4,167 s each on 4 vCPUs (AMD EPYC).", "r²SCAN relaxation of the glass in our DFT code, 6 runs (116 atoms): 283 to 1,138 s each on 16 vCPUs (AMD EPYC, Intel Xeon).", "levels of the glass in our DFT code, once with HSE06 and twice with dielectric-dependent PBE0, 6 runs (116 atoms): 295 to 1,042 s each on 16 vCPUs (AMD EPYC, Intel Xeon).", "melt and quench of the insulator on the channel with PET-MAD, 10 runs (280 atoms): 1,260 to 12,471 s each on 16 vCPUs (AMD EPYC).", "r²SCAN relaxation of the stack in our DFT code, 10 runs (280 atoms): 520 to 901 s each on 16 vCPUs (AMD EPYC, Intel Xeon)."]}